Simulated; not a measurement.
{"formula": "CeNi2P2", "space_group": "I4/mmm", "property": "electric field gradients and quadrupole couplings", "method": {"name": "r²SCAN", "program": "our DFT code", "known_error": "In our tests on 74 crystals, none a known magnet or with a U, 83 quadrupole couplings lay typically 10% from the measured ones, but small ones can be far off, and in four salts with nearly degenerate d orbitals Fe's Mössbauer splittings were mostly 1.6 to 3 times too large."}, "notes": ["The gradients are for atoms at rest. Vzz is the tensor's principal value of largest size. A coupling is the size of eQVzz/h, for the isotope's tabulated quadrupole moment Q (Stone, IAEA, INDC(NDS)-0833, 2021).", "Spin–orbit coupling is left out, which can move the gradients at and beside Ce. In our tests it moved some heavy elements' by next to nothing, and Bi's in Bi₂Se₃ by over half.", "The gradient at Ni is less sure than the known error says. In our repeats of gradients over 0.3 × 10²¹ V/m² that passed our other checks, our DFT code's and VASP's sizes differed by over a quarter at 17 of 48 sites of Ni and 12 of 44 of Ir, against 4% of all others.", "The gradients are those of the magnetic state, whose order, uneven filling of the orbitals or slight distortion can give a site a gradient or an asymmetry that the structure's symmetry forbids. Where it makes a site's atoms differ, the largest is given. An NQR line leaves out the hyperfine field of that order, which would split it.", "The remaining notes are on the crystal's structure and ground state.", "A real form can lie above another if it is made at high pressure or temperature. DFT can also misrank two forms, as r²SCAN puts rutile above anatase, and hcp Co above bcc.", "r²SCAN leaves the 4f electron of trivalent Ce at the Fermi level, which can make an insulator a metal. A partly filled 4f shell has several states in r²SCAN, and a calculation can end in one that is up to 0.1 eV per atom above the lowest.", "r²SCAN can give a metal moments that are too large, or that the real one lacks, and can choose the wrong order."], "caution": "Some of these results are doubtful; see the notes after them.", "structure": {"cell": {"a": 3.906, "c": 9.677}, "sites": [["Ce", "2a", 0, 0, 0], ["Ni", "4d", 0, 0.5, 0.25], ["P", "4e", 0, 0, 0.37]], "relaxed_in": "r²SCAN", "starting_structure": "a calculated one from the Materials Project"}, "values": {"sites": {"Ce": {"Vzz_1e21_V_per_m2": null}, "Ni": {"Vzz_1e21_V_per_m2": 1.86, "asymmetry": 0.01, "Vzz_axis": "along c", "isotope": "61Ni", "quadrupole_coupling_size_MHz": 7.28, "highest_NQR_line_MHz": 3.64}, "P": {"Vzz_1e21_V_per_m2": 7.09, "asymmetry": 0.0}}}, "ground_state": {"method": "r²SCAN", "program": "our DFT code", "energy_above_hull_meV_per_atom": 35, "magnetic_order": "antiferromagnetic"}, "notes_on_the_results": {"notes": ["In 10²¹ V/m², Vzz comes out as −0.46 (asymmetry 0.34) at Ce. That isn't given as a value, since the f shell may be partly filled, and this calculation can't be relied on for which of its orbitals are filled.", "By Löwdin's projections, Ni's d orbitals hold 8.91 electrons, and dxy + dx²−y² − (dxz + dyz)/2 − dz² is +0.07, with z along the axis of Vzz. These counts move charge from anions to cations, so they compare only between sites with like neighbours, and to about 0.03 electron. A positive imbalance makes Vzz more positive, but uneven p orbitals, which aren't counted, often outweigh it.", "At P, a coarser mesh of k-points may change the gradient by up to a quarter, or by 0.04 × 10²¹ V/m² where it is small.", "The remaining notes are on the crystal's structure and ground state.", "The crystal lies 35 meV per atom above another structure of this formula, one built by analogy with a form of ThNi₂P₂, in space group Pnma."]}, "run_times": {"this_property": ["Our DFT code, r²SCAN single point with electric field gradients, 2 runs (10 atoms, spin-polarised): 2.0 min (1,344 k-points) and 3.2 min (2,640 k-points) on 16 vCPUs (AMD EPYC).", "Our DFT code, r²SCAN single point (10 atoms, 600 k-points, spin-polarised): 64 s on 16 vCPUs (AMD EPYC).", "Together these used 1.7 vCPU-hours."]}}